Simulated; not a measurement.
{"formula": "Y4Ti2Nb2O15", "space_group": "Imm2", "property": "piezoelectric response", "method": {"name": "r²SCAN, from the Berry phases and stresses of strained cells, the Born charges and the vibrations at Γ, at 0 K", "program": "dft", "known_error": "In our tests of r²SCAN on three crystals like wurtzite, d₃₃ was 2 to 20% from the measured one, and a soft crystal's coefficients, or those whose electrons' and atoms' parts largely cancel, can be much further off."}, "notes": ["The remaining notes are on the crystal's structure and ground state.", "In a wide-gap oxide of Ti, V, Nb, Ta, Mo or W, the gap in r²SCAN is typically 0 to 15% below the measured edge of absorption, by our tests."], "caution": "Some of these results are doubtful; see the notes after them.", "structure": {"cell": {"a": 7.14, "b": 7.277, "c": 10.229}, "sites": [["Y", "4c", 0.2483, 0, 0], ["Y", "4d", 0, 0.2446, 0.2443], ["Ti", "4c", 0.2346, 0, 0.5086], ["Nb", "4d", 0, 0.2377, 0.7444], ["O", "2a", 0, 0, 0.1256], ["O", "2a", 0, 0, 0.4001], ["O", "2a", 0, 0, 0.6341], ["O", "2a", 0, 0, 0.8606], ["O", "2b", 0, 0.5, 0.0658], ["O", "2b", 0, 0.5, 0.3688], ["O", "2b", 0, 0.5, 0.6688], ["O", "8e", 0.2024, 0.3008, 0.8626], ["O", "8e", 0.2293, 0.2295, 0.6117]], "relaxed_in": "r²SCAN", "starting_structure": "a calculated one from the Alexandria database"}, "values": {"largest_longitudinal_e_C_per_m2": null, "largest_longitudinal_d_pC_per_N": null, "largest_shear_d_pC_per_N": null, "size_of_hydrostatic_d_pC_per_N": null, "largest_longitudinal_g_mV_m_per_N": null, "largest_thickness_coupling_k2_percent": null, "largest_shear_thickness_coupling_k2_percent": null, "largest_clamped_film_e31f_C_per_m2": null, "largest_harvesting_figure_GPa": null, "e_C_per_m2": null, "d_pC_per_N": null}, "ground_state": {"method": "r²SCAN", "program": "dft", "energy_above_hull_meV_per_atom": 66, "magnetic_order": "none"}, "notes_on_the_results": {"notes": ["No reliable coefficients were found. A vibration at Γ is imaginary, at 63i cm⁻¹, so in r²SCAN the crystal would distort, unless zero-point motion or heat holds it. The response to a strain is given only at a minimum. That vibration's kinetic energy is 71% Ti and 25% O. Moving the atoms along the vibration at 63i cm⁻¹ would lower the space group to Cm."]}, "run_times": {"this_property": ["r²SCAN DFPT Γ-point phonons, permittivity and Born charges with their ground state (23 atoms, 48 k-points, further k-points of its own for the field's response): 98 s on 16 vCPUs (Intel Xeon)."]}}